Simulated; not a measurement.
{"formula": "AgMg2AlS4", "space_group": "I-42m", "property": "second-order optical susceptibility", "method": {"name": "r²SCAN perturbation theory to third order, for the electrons at low frequency with the ions held", "program": "The DFT code, with our own scripts for the figures over directions", "known_error": "In our tests on 17 crystals with gaps over 1.5 eV in r²SCAN, a main entry was typically 15% from the one measured with infrared light and at worst 3 times it, in NaNO₂, and small entries were far rougher."}, "notes": ["The response has local fields but no excitons, and keeps r²SCAN's own gap, which is about 3.0 eV on its k-mesh, though a mesh can miss the band edges.", "d is half of χ⁽²⁾, in Voigt's notation with x, y and z along a, b and c. Symmetry, and Kleinman's at low frequency, gives the entries that aren't listed, and all change sign in the inverted crystal.", "A powder's d is Kurtz and Perry's root mean square over orientations, which ignores phase matching. The largest d is a size, without its sign.", "The remaining notes are on the crystal's structure and ground state.", "r²SCAN puts Cu's and Ag's filled d levels too high, so such a compound's gap is typically 0.6 to 1.1 eV too narrow, and can close."], "structure": {"cell": {"a": 5.718, "c": 10.75}, "sites": [["Ag", "2a", 0, 0, 0], ["Mg", "4d", 0, 0.5, 0.25], ["Al", "2b", 0, 0, 0.5], ["S", "8i", 0.2265, 0.2265, 0.3772]], "relaxed_in": "r²SCAN", "starting_structure": "a calculated one, made by putting other elements into a structure from the Materials Project or the Crystallography Open Database and relaxing it with the learned potential PET-OMat"}, "values": {"powder_d_pm_per_V": 1.3, "largest_d_with_pump_and_harmonic_polarised_alike_pm_per_V": 1.78, "light_polarised_for_that_d": "at θ = 55° from z and φ = 45° from x", "d_pm_per_V": {"d14": -1.54}, "refractive_indices_for_light_polarised": {"across c": 2.127, "along c": 2.069}, "miller_ratio_pm_per_V": 0.032}, "ground_state": {"method": "r²SCAN", "program": "dft", "energy_above_hull_meV_per_atom": 8, "magnetic_order": "none"}, "notes_on_the_results": {"notes": ["Miller's ratio is the powder's d over the cube of the mean linear susceptibility. The run bounds its own numerical error at 0.04 pm/V in an entry of d."]}, "run_times": {"this_property": ["r²SCAN DFPT Raman tensors and χ⁽²⁾ with their ground state (8 atoms, 3×3×3 k-mesh, 8×8×8 k-mesh for the field's response in a reduced basis): 7.9 min on 16 vCPUs (Intel Xeon)."]}}